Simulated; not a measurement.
{"formula": "Hf3RuPd2", "space_group": "P4/mmm", "property": "relaxed structure and formation energy", "method": {"name": "r²SCAN", "program": "dft", "known_error": "On alloys and other crystals with few anions or none in our tests, it missed measured formation enthalpies by 0.05 eV per atom and volumes by 1.5% on average. Its competing phases and elements may have used any of our builds. Put on one zero, their energies agreed within 0.13 meV per atom in nine of ten, but about one magnetic run in fifty ended in another state."}, "notes": ["A learned potential took the relaxation's first steps, and DFT finished it. No distortion of lower symmetry was looked for, except any that an order of spins or orbitals brings, so the crystal may be unstable against one.", "The values with spin–orbit coupling rest on a further run, with no atom moved and the spins started along c. All the others leave it out.", "The hull is built from a list of measured and predicted phases of these elements, in the same method. Most of those were relaxed by a learned potential and then loosely by DFT, which in a few left the potential's cell as it was.", "In our tests the cohesive energies of 22 transition metals missed by 0.4 eV per atom on average, and a compound carries its elements' errors in proportion.", "The states at the Fermi level are averaged over about 0.1 eV.", "A label such as Hf1 counts that element's sites, in the structure's order.", "The formation energy is relative to hcp Hf, hcp Ru and fcc Pd (ferromagnetic in r²SCAN, unlike the real metal; the moments lower that metal by about 10 meV per Pd atom).", "Our list of phases has no other structure of this formula, so none was compared."], "caution": "Some of these results are doubtful; see the notes after them.", "structure": {"cell": {"a": 3.215, "c": 10.273}, "sites": [["Hf", "1a", 0, 0, 0], ["Hf", "2g", 0, 0, 0.3409], ["Ru", "1d", 0.5, 0.5, 0.5], ["Pd", "2h", 0.5, 0.5, 0.1805]], "relaxed_in": "r²SCAN", "before_relaxation": {"source": "a calculated one from the Alexandria database", "space_group": "P4/mmm", "cell": {"a": 3.225, "c": 10.343}, "sites": [["Hf", "1a", 0, 0, 0], ["Hf", "2g", 0, 0, 0.3414], ["Ru", "1d", 0.5, 0.5, 0.5], ["Pd", "2h", 0.5, 0.5, 0.1786]]}}, "values": {"formation_energy_eV_per_atom": -0.689, "energy_above_hull_meV_per_atom": 55, "cohesive_energy_eV_per_atom": 6.29, "band_gap_eV": 0.0, "states_at_fermi_level_per_eV_per_atom": 0.56, "unenhanced_sommerfeld_coefficient_mJ_per_K2_per_mol_of_atoms": 1.33, "density_g_per_cm3": 13.28, "volume_Å3_per_atom": 17.7, "magnetic_order": "antiferromagnetic", "kind_of_order_is_decided_in_this_method": false, "net_moment_μB_per_formula_unit": 0.0, "formation_energy_with_spin_orbit_eV_per_atom": -0.694, "band_gap_with_spin_orbit_eV": 0.0, "states_at_fermi_level_with_spin_orbit_per_eV_per_atom": 0.54, "dimensions_of_bonding": 3, "is_polar": false, "nearest_neighbours_Å": {"Hf–Ru": 2.8, "Hf–Pd": 2.81}, "neighbours": {"Hf1": "8 Pd at 2.93 Å and 6 Hf (4 at 3.22 and 2 at 3.50 Å)", "Hf2": "4 Ru at 2.80 Å, 4 Pd at 2.81 Å and 6 Hf (4 at 3.22, 1 at 3.27 and 1 at 3.50 Å)", "Ru": "8 Hf at 2.80 Å, 4 Ru at 3.22 Å and 2 Pd at 3.28 Å", "Pd": "8 Hf (4 at 2.81 and 4 at 2.93 Å), 4 Pd at 3.22 Å and 1 Ru at 3.28 Å"}, "lowest_mixture_of_other_formulas": [{"formula": "HfPd", "space_group": "Cmcm", "share_of_atoms": 0.667, "formation_energy_eV_per_atom": -0.684, "structure_is_from": "the Materials Project"}, {"formula": "HfRu", "space_group": "Pm-3m", "share_of_atoms": 0.333, "formation_energy_eV_per_atom": -0.864, "structure_is_from": "the Materials Project"}], "energy_above_that_mixture_meV_per_atom": 55}, "notes_on_the_results": {"notes": ["The magnetic order is undecided, since the lowest states are too close to rank with confidence. DFT often gives a metal weak moments that the real one lacks, so this one's may not be real."]}, "run_times": {"relaxation_and_ground_state": ["The learned potential PET-MAD, first guess at the structure, which DFT may not use (6 atoms): 12 s on 4 vCPUs (AMD EPYC).", "r²SCAN single point, 11 runs: from 9 s (6 atoms, 288 k-points, light settings) to 50 s (12 atoms, 144 k-points, spin-polarised, light settings) on 4 vCPUs (AMD EPYC), summing to 5.1 min.", "r²SCAN single point, 2 runs (spin-polarised): 21 s (24 atoms, 81 k-points, light settings) and 28 s (12 atoms, 484 k-points) on 16 vCPUs (AMD EPYC).", "r²SCAN relaxation, 3 runs (spin-polarised): from 12 s (6 atoms, 384 k-points, 6 steps) to 56 s (12 atoms, 484 k-points, 4 steps) on 16 vCPUs (AMD EPYC), summing to 90 s.", "r²SCAN single point with band energies (12 atoms, 484 k-points, bands at 126 k-points, spin-polarised): 49 s on 16 vCPUs (AMD EPYC).", "r²SCAN single point with density of states (12 atoms, 98 k-points, 784-point k-mesh for the density of states, spin-polarised): 17 s on 16 vCPUs (AMD EPYC).", "r²SCAN+SOC single point with density of states (12 atoms, 98 k-points, 784-point k-mesh for the density of states): 69 s on 16 vCPUs (AMD EPYC).", "Together these used 94 vCPU-minutes."]}}